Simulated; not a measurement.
{"formula": "La5Sn2Ge", "space_group": "Pbam", "property": "Bader charges", "method": {"name": "r²SCAN, with Bader's analysis of the density", "program": "our DFT code", "known_error": "In our tests on over 100 crystals, our DFT code's and VASP's mean charges of an element differed by 0.01 e in the median, and by about 0.3 e at most, in perchlorates, where our DFT code's match a calculation with all the electrons."}, "notes": ["Sites are numbered by element in the order of the structure's list, and are given only where an element's atoms differ by 0.05 e or more.", "A Bader charge is not an oxidation state: in a salt it's usually smaller, and in an alloy it also counts how the atoms share the space.", "Our own script averages the atoms' charges, and gives any maximum of the density on a bond between two like atoms of a non-metal or metalloid to those atoms.", "Electrons between the atoms, as in an electride, count as an atom's unless the density has a maximum there.", "The values leave out spin–orbit coupling.", "The remaining notes are on the crystal's structure and ground state.", "r²SCAN can give a metal moments that are too large, or that the real one lacks, and can choose the wrong order."], "caution": "The crystal's structure or ground state is in some doubt; see the notes after the results.", "values": {"mean_charges_e": {"La": 1.19, "Sn": -1.98, "Ge": -2.01}, "charges_of_unlike_sites_e": {"La1": 0.93, "La2": 1.33, "La3": 1.2}, "mean_basin_volumes_Å3": {"La": 28.0, "Sn": 45.0, "Ge": 38.3}}, "structure": {"cell": {"a": 8.533, "b": 13.103, "c": 4.8}, "sites": [["La", "2a", 0, 0, 0], ["La", "4g", 0.1466, 0.2918, 0], ["La", "4h", 0.1986, 0.5687, 0.5], ["Sn", "4h", 0.0768, 0.8286, 0.5], ["Ge", "2c", 0, 0.5, 0]], "relaxed_in": "r²SCAN", "starting_structure": "a calculated one from the Alexandria database"}, "ground_state": {"method": "r²SCAN", "program": "our DFT code", "energy_above_hull_meV_per_atom": 20, "magnetic_order": "ferromagnetic", "kind_of_order_is_decided_in_this_method": false}, "notes_on_the_results": {"notes": ["The remaining notes are on the crystal's structure and ground state.", "The crystal lies 20 meV per atom above another structure of this formula, one built by analogy with a form of La₅TcSn₂, in space group Pnma.", "The magnetic order is undecided, since the lowest states are too close to rank with confidence."]}, "run_times": {"this_property": ["Our DFT code, r²SCAN single point with Bader charges, 2 runs (16 atoms, 160 k-points, spin-polarised): 1.7 to 4.9 min each on 16 vCPUs (AMD EPYC)."]}}